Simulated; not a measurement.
{"film": "amorphous La₂O₃", "guest": "Cd", "charge": "+2", "method": "Plane-wave PAW DFT in our DFT code, at Γ, in fixed periodic cells with one added atom of the guest. Many starts were proposed by a learned potential, and r²SCAN found every structure here, with a cutoff of 330 eV, coarse grids and a held total spin. Energies are single points at those structures, with a free spin and the program's search for lower electronic states, in r²SCAN, r²SCAN+rVV10 and PBEsol at 570 eV, and in HSE06 and DD-PBE0 at 510 eV. (The cutoffs are smooth, and the program's warnings quote their upper ends, 10% higher.) Another method may prefer another site, spin or path than r²SCAN's. DD-PBE0 is PBE0 with 1/ε∞ of exact exchange, here 0.24. A full shell with a wide gap was tested for a magnetic state only in r²SCAN. There is no spin–orbit coupling, and no thermal or zero-point term. A cell's highest filled and lowest empty Kohn–Sham levels are given where they lie at the guest, shifted for its images, which can put them outside the gap.", "cells": "The film is modelled by 6 periodic cells, with no surface, which were chosen from 9 for a low energy and a wide gap. First the learned potential PET-MAD-S 1.6 quenched them from the melt at a median rate of about 400 K/ps, with springs to keep hot anions from pairing. r²SCAN, in an earlier build of our DFT code, then aged each by keeping whichever of over 100 local disturbances lowered it, and r²SCAN+rVV10 relaxed it to zero stress. This record uses 2 of them. Cell 2 is left out, as its film partly crystallised during the searches.", "check_against_measurements": "This film and charge haven't been checked. In the method's main check, which it missed, singly charged ions' barriers in SiO₂ and As₂Se₃ were about a quarter too low. Six looser comparisons were from 56% too low to 31% too high, and four disputed or doubtful measurements were missed by factors of 2 to 9.", "known_errors": "Cells' barriers scatter by a median 21% of their mean. A missed chain leaves a barrier too high, and a missed site too low. Searched twice as hard from another seed, 11 barriers under 2.8 eV moved by a mean of 7% (37% at worst). Higher ones are usually too high: 11 moved by a mean of 12% (39% at worst), mostly downwards. The RPA, at r²SCAN's structures, differed from 113 full shells' barriers by a mean of 4%, and VASP's r²SCAN from 14 barriers by 1%. In cells four times as large, 9 barriers at charge +1 moved by a mean of 1.4%, and 3 other saddles weren't found again. Real films have rarer and deeper traps, and other defects, than a few small cells do.", "film_alone": {"atoms_in_a_cell": {"La": 42, "O": 63}, "density_g_per_cm3": 6.2, "r²SCAN_permittivity_at_Γ_as_a_median_of_three_cells": {"static": 26.45, "optical": 4.24}, "gap_at_Γ_eV": {"r²SCAN": 3.77, "r²SCAN+rVV10": 3.68, "PBEsol": 3.3, "HSE06": 4.79, "DD-PBE0": 5.44}}, "definitions": "A cell's barrier is the highest top on the lowest chain of hops found that takes the guest from its lowest site to a site at least 10 Å away, and counts from the lowest site. The search, in r²SCAN, pulled the guest from the low sites in many directions, ran elastic bands between some of them, converged the saddles that mattered, and relaxed to both sides of each. The other methods were run only at the first site and r²SCAN's one or two highest tops, so they can miss their own highest. It's that atom's own barrier, with no field and no other defect. The charge is the whole cell's, and the barrier has no correction for its images. The film's strain energy is that of its atoms as they stand, with the guest taken away, over the untouched film. Its lasting change compares the last site with the first, each emptied and relaxed. Two of the film's atoms count as bonded up to 0.33 Å over their covalent radii's sum, unless both are Si, Ge, B or P and they share two or more N, O or C neighbours. A bond is listed as broken or made only if their distance also changes by over 0.5 Å, and a metal's contacts with metals, Si or Ge aren't listed.", "this_charge's_mean_energy_over_the_stablest_at_mid-gap_eV": {"r²SCAN": 0.0, "HSE06": 0.0}, "mean_barrier_eV": {"r²SCAN": 2.59, "r²SCAN+rVV10": 2.58, "PBEsol": 2.54, "HSE06": 2.75, "DD-PBE0": 2.75}, "methods_spread_percent_of_r²SCAN's": 8, "methods_agree_on_the_cells'_order": true, "rates": {"about": "log₁₀ of the rate a second of such a move, from each method's mean barrier, with an assumed prefactor of 10¹³ a second, no field, and the film and the charge unchanged. An error of 0.2 eV is 1.5 powers of ten at 400 °C.", "100 °C": {"r²SCAN": -22.0, "r²SCAN+rVV10": -21.8, "PBEsol": -21.3, "HSE06": -24.1, "DD-PBE0": -24.1, "r²SCAN's_slowest_and_fastest_cells": [-28.3, -15.7]}, "400 °C": {"r²SCAN": -6.4, "r²SCAN+rVV10": -6.3, "PBEsol": -6.0, "HSE06": -7.6, "DD-PBE0": -7.6, "r²SCAN's_slowest_and_fastest_cells": [-9.9, -2.9]}}, "by_cell": {"cell 1": {"search": "7 paths that a learned potential proposed, 136 pulls and 7 bands met 151 sites and 34 converged saddles, in 18,488 force calls, of which the last 983 gained little or nothing.", "barrier_eV": {"r²SCAN": 3.06, "r²SCAN+rVV10": 3.05, "PBEsol": 2.95, "HSE06": 3.24, "DD-PBE0": 3.24}, "r²SCAN": {"lowest_site": {"film's_bonds_changed": {"broken": {"La–O": 20}, "made": {"La–O": 15}}, "neighbours_Å": "O 2.10, O 2.12, O 2.19, O 2.25", "guest's_Bader_charge_e": 1.12, "cell's_moment_μB": 0, "film's_strain_energy_eV": 2.39, "atoms_within_3.6_Å_of_the_guest_xyz": "O -1.91 -0.66 0.55; O 1.42 -1.35 0.80; O 1.18 0.79 -1.67; O 0.48 1.99 0.93; La -1.49 2.75 -0.72; O -2.13 1.12 -2.25; La -0.31 -0.10 -3.29; La 2.85 -1.21 -1.23; La 1.96 0.04 2.74; La -2.27 0.48 2.62; La 2.49 2.47 -0.50"}, "highest_top": {"distance_from_the_lowest_site_Å": 6.9, "film's_bonds_changed_since_then": {"broken": {"La–O": 20}, "made": {"La–O": 24}}, "neighbours_Å": "O 2.10, O 2.24, O 2.26, O 2.47, La 2.94, La 3.10", "guest's_Bader_charge_e": 1.17, "cell's_moment_μB": 0, "film's_strain_energy_eV": 4.79, "atoms_within_3.6_Å_of_the_guest_xyz": "O -1.83 0.92 -0.44; O 1.00 -1.93 -0.56; O 1.37 1.75 -0.40; O 1.58 -0.51 1.82; O -1.94 -1.61 0.98; La 0.04 -2.25 1.89; O -1.14 -0.39 -2.73; La -0.73 2.39 -1.80; La 3.06 -0.47 -0.11; La -2.90 -1.08 -1.36; O -1.42 1.51 2.73"}, "hops": [{"top_eV": 2.78, "neighbours_at_the_top_Å": "O 2.17, O 2.17, O 2.25, O 2.30, O 2.43, La 2.82, La 2.92", "next_site_eV": 1.64, "neighbours_there_Å": "O 2.12, O 2.13, O 2.22, O 2.22, O 2.40, La 2.93", "guest_moves_Å": 5.2, "film's_largest_move_Å": 1.5, "lesser_sites_passed": 1}, {"top_eV": 2.2, "neighbours_at_the_top_Å": "O 2.11, O 2.12, O 2.15, O 2.34, La 2.96, La 2.98, La 3.15", "next_site_eV": 1.16, "neighbours_there_Å": "O 2.16, O 2.17, O 2.22, O 2.25, La 2.96, La 3.05", "guest_moves_Å": 3.6, "film's_largest_move_Å": 1.9, "lesser_sites_passed": 2}, {"top_eV": 1.37, "neighbours_at_the_top_Å": "O 2.06, O 2.10, O 2.24, O 2.62, La 3.01", "next_site_eV": 1.13, "neighbours_there_Å": "O 2.16, O 2.17, O 2.21, O 2.22, La 2.98, La 3.06", "guest_moves_Å": 0.1, "film's_largest_move_Å": 1.0, "lesser_sites_passed": 2}, {"top_eV": 3.06, "neighbours_at_the_top_Å": "O 2.10, O 2.24, O 2.26, O 2.47, La 2.94, La 3.10", "next_site_eV": 1.58, "neighbours_there_Å": "O 2.13, O 2.22, O 2.27, O 2.33, O 2.55", "guest_moves_Å": 6.2, "film's_largest_move_Å": 2.0, "lesser_sites_passed": 3}, {"top_eV": 1.91, "neighbours_at_the_top_Å": "O 2.12, O 2.27, O 2.37, O 2.48, La 2.99", "next_site_eV": 1.66, "neighbours_there_Å": "O 2.12, O 2.23, O 2.26, O 2.31", "guest_moves_Å": 1.5, "film's_largest_move_Å": 0.9, "lesser_sites_passed": 1}, {"top_eV": 2.35, "neighbours_at_the_top_Å": "O 2.05, O 2.10, O 2.29, O 2.67, La 3.18", "next_site_eV": 1.66, "neighbours_there_Å": "O 2.18, O 2.21, O 2.23, O 2.48, O 2.58", "guest_moves_Å": 2.8, "film's_largest_move_Å": 1.1}], "film's_bonds_changed_at_the_end": {"broken": {"La–O": 12}, "made": {"La–O": 18}}, "lasting_change_in_the_film_eV": 0.38}}, "cell 3": {"search": "6 paths that a learned potential proposed, 124 pulls and 11 bands met 74 sites and 24 converged saddles, in 8,983 force calls, of which the last 3,857 gained little or nothing.", "barrier_eV": {"r²SCAN": 2.13, "r²SCAN+rVV10": 2.12, "PBEsol": 2.14, "HSE06": 2.27, "DD-PBE0": 2.27}, "r²SCAN": {"lowest_site": {"film's_bonds_changed": {"broken": {"La–O": 1}, "made": {"La–O": 1}}, "neighbours_Å": "O 2.12, O 2.20, O 2.23, O 2.26, La 3.18", "guest's_Bader_charge_e": 1.13, "cell's_moment_μB": 0, "film's_strain_energy_eV": 2.52, "atoms_within_3.6_Å_of_the_guest_xyz": "O -0.14 -0.43 2.08; O -0.03 1.89 -1.12; O 0.35 -1.10 -1.91; O -2.13 -0.58 -0.49; La -2.18 2.25 0.53; La 1.65 -2.72 -0.90; O 2.96 -1.52 0.89; O 0.27 -3.31 0.95; La -1.91 -0.33 -2.90; La -1.93 -2.87 0.46; La 1.57 0.56 -3.09; O 2.36 2.01 1.70"}, "highest_top": {"distance_from_the_lowest_site_Å": 3.4, "film's_bonds_changed_since_then": {"broken": {"La–O": 4}, "made": {"La–O": 5}}, "neighbours_Å": "O 2.09, O 2.17, O 2.20, O 2.35, La 3.01", "guest's_Bader_charge_e": 1.18, "cell's_moment_μB": 0, "film's_strain_energy_eV": 4.49, "atoms_within_3.6_Å_of_the_guest_xyz": "O 0.10 0.44 -2.05; O -0.79 1.13 1.68; O 1.89 -1.05 -0.43; O -0.36 -1.95 1.27; La 0.78 -0.51 2.86; O 2.02 1.81 1.89; La -1.89 2.84 0.31; O 0.17 -2.82 -2.03; La 1.82 -1.12 -2.81; O -3.08 1.14 -1.31; La 1.33 -3.30 0.10"}, "hops": [{"top_eV": 2.13, "neighbours_at_the_top_Å": "O 2.09, O 2.17, O 2.20, O 2.35, La 3.01", "next_site_eV": 1.38, "neighbours_there_Å": "O 2.16, O 2.20, O 2.32, O 2.39, O 2.40", "guest_moves_Å": 5.5, "film's_largest_move_Å": 1.3, "lesser_sites_passed": 4}, {"top_eV": 1.89, "neighbours_at_the_top_Å": "O 2.13, O 2.17, O 2.29, O 2.54, O 2.67, La 3.11", "next_site_eV": 0.95, "neighbours_there_Å": "O 2.13, O 2.22, O 2.22, O 2.52, O 2.55, La 3.08", "guest_moves_Å": 2.7, "film's_largest_move_Å": 1.6, "lesser_sites_passed": 3}, {"top_eV": 1.56, "neighbours_at_the_top_Å": "O 2.18, O 2.21, O 2.22, O 2.26", "next_site_eV": 0.37, "neighbours_there_Å": "O 2.10, O 2.13, O 2.28, O 2.43", "guest_moves_Å": 2.5, "film's_largest_move_Å": 2.3, "lesser_sites_passed": 4}, {"top_eV": 1.52, "neighbours_at_the_top_Å": "O 2.06, O 2.18, O 2.26, O 2.39", "next_site_eV": 1.25, "neighbours_there_Å": "O 2.07, O 2.18, O 2.27, O 2.47", "guest_moves_Å": 1.2, "film's_largest_move_Å": 2.1, "lesser_sites_passed": 1}, {"top_eV": 1.91, "neighbours_at_the_top_Å": "O 2.02, O 2.05, O 2.29", "next_site_eV": 0.22, "neighbours_there_Å": "O 2.19, O 2.21, O 2.28, O 2.42, O 2.50", "guest_moves_Å": 2.5, "film's_largest_move_Å": 2.2, "lesser_sites_passed": 3}, {"top_eV": 1.04, "neighbours_at_the_top_Å": "O 2.08, O 2.08, O 2.14", "next_site_eV": 1.02, "neighbours_there_Å": "O 2.11, O 2.12, O 2.18, O 2.43", "guest_moves_Å": 1.7, "film's_largest_move_Å": 1.1}], "film's_bonds_changed_at_the_end": {"broken": {"La–O": 8}, "made": {"La–O": 8}}, "lasting_change_in_the_film_eV": 0.71}}}, "doubts": ["Some of these results are doubtful; see the notes after them."], "notes_on_the_results": {"doubts": ["The search in cell 1 was still finding lower chains or sites near its end.", "In cell 3 the guest leaves the film damaged, so a lower way probably exists, which may be a collective one."]}, "run_times": ["further relaxations at one charge, in r²SCAN at the searches' cutoff, in our DFT code, 2 runs (106 atoms): 101 to 111 s each on one H100.", "a stretch of the search for hops, in r²SCAN at the searches' cutoff, in our DFT code, 4 runs (106 atoms): 362 to 1,540 s each on one H100.", "searches for saddles and their ends with a learned potential, and not DFT, 4 runs (106 atoms): 410 to 649 s each on one shared H100.", "saddles from proposed paths, in r²SCAN at the searches' cutoff, in our DFT code, 2 runs (106 atoms): 187 to 194 s each on one H100.", "bands that could complete a lower chain, in r²SCAN at the searches' cutoff, in our DFT code, 2 runs (106 atoms): 21 to 47 s each on one H100.", "single points in r²SCAN, with the search for lower states, in our DFT code, 8 runs (105 to 106 atoms): 130 to 932 s each on 8 vCPUs (AMD EPYC 9755).", "single points in r²SCAN, then r²SCAN+rVV10, then PBEsol, with the search for lower states, in our DFT code, 4 runs (106 atoms): 135 to 236 s each on 8 vCPUs (AMD EPYC 9755).", "single points in HSE06, then DD-PBE0, with the search for lower states, in our DFT code, 4 runs (106 atoms): 21 to 31 s each on one H100.", "relaxations of the film with the guest taken out, in r²SCAN at the searches' cutoff, in our DFT code, 2 runs (105 atoms): 1,274 to 1,331 s each on 4 vCPUs (AMD EPYC 9755)."]}